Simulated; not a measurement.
{"formula": "RbAuGa2Br8", "space_group": "P-3", "property": "band gap", "method": {"name": "HSE06, without phonons or spin–orbit coupling, but for the values that name the coupling", "program": "dft", "known_error": "In our tests on 31 oxides and halides of Zn, Cd, Ga, In, Ge, Sn or Sb, HSE06's gap was nearly always narrower than the measured one, by 0.55 eV on average."}, "notes": ["The change that spin–orbit coupling makes to the gap is from HSE06 made self-consistent with it."], "values": {"band_gap_eV": 2.65, "gap_type": "indirect", "valence_top_at": "M", "conduction_bottom_at": "Γ", "least_direct_gap_eV": 2.73, "least_direct_gap_at": "Γ", "band_gap_with_spin_orbit_eV": 2.54, "least_direct_gap_with_spin_orbit_eV": 2.58}, "structure": {"cell": {"a": 6.678, "c": 9.615}, "sites": [["Rb", "1a", 0, 0, 0], ["Au", "1b", 0, 0, 0.5], ["Ga", "2d", "1/3", "2/3", 0.2474], ["Br", "2d", "1/3", "2/3", 0.0045], ["Br", "6g", -0.0049, 0.336, 0.3221]], "relaxed_in": "r²SCAN+rVV10", "starting_structure": "a calculated one from the Alexandria database"}, "ground_state": {"method": "r²SCAN+rVV10", "program": "dft", "energy_above_hull_meV_per_atom": 50, "band_gap_eV": 1.79, "band_gap_with_spin_orbit_eV": 1.66, "magnetic_order": "none"}, "run_times": {"this_property": ["HSE06 single point, 2 runs (12 atoms): 5 s (12 k-points) and 9 s (24 k-points) on 16 vCPUs (AMD EPYC).", "HSE06+SOC single point (12 atoms, 12 k-points): 24 s on 16 vCPUs (AMD EPYC).", "Together these used 10 vCPU-minutes."]}}